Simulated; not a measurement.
{"formula": "Ta2Ni3Pd4", "space_group": "C2/m", "property": "electric field gradients and quadrupole couplings", "method": {"name": "r²SCAN", "program": "our DFT code", "known_error": "In our tests on 74 crystals, 83 quadrupole couplings of various elements lay typically 10% from the measured ones, and within 25% four times in five, though small ones can be far off."}, "notes": ["The gradients are for atoms at rest. Vzz is the tensor's principal value of largest size. A coupling is the size of eQVzz/h, for the isotope's tabulated quadrupole moment Q (Stone, IAEA, INDC(NDS)-0833, 2021). A site's number counts its element's sites in the structure's order.", "Spin–orbit coupling is left out, which can move the gradients at and beside Ta. In our tests it moved some heavy elements' by next to nothing, and Bi's in Bi₂Se₃ by over half."], "caution": "Some of these results are doubtful; see the notes after them.", "structure": {"cell": {"a": 8.752, "b": 3.769, "c": 8.054, "beta": 110.45}, "sites": [["Ta", "4i", 0.327, 0, 0.7663], ["Ni", "2a", 0, 0, 0], ["Ni", "4i", 0.3305, 0, 0.4462], ["Pd", "4i", 0.0093, 0, 0.3379], ["Pd", "4i", 0.3365, 0, 0.1109]], "relaxed_in": "r²SCAN", "starting_structure": "a calculated one from the Alexandria database"}, "values": {"sites": {"Ta": {"Vzz_1e21_V_per_m2": 5.36, "asymmetry": 0.47, "isotope": "181Ta", "quadrupole_coupling_size_MHz": 411, "highest_NQR_line_MHz": 85.9}, "Ni1": {"Vzz_1e21_V_per_m2": -6.98, "asymmetry": 0.25, "Vzz_axis": "at 50° to its shortest bond (to Pd)", "isotope": "61Ni", "quadrupole_coupling_size_MHz": 27.3, "highest_NQR_line_MHz": 13.8}, "Ni2": {"Vzz_1e21_V_per_m2": -2.43, "asymmetry": 0.82, "Vzz_axis": "at 59° to its shortest bond (to Ta)", "isotope": "61Ni", "quadrupole_coupling_size_MHz": 9.52, "highest_NQR_line_MHz": 5.26}, "Pd1": {"Vzz_1e21_V_per_m2": -4.09, "asymmetry": 0.12, "isotope": "105Pd", "quadrupole_coupling_size_MHz": 65.2, "highest_NQR_line_MHz": 19.5}, "Pd2": {"Vzz_1e21_V_per_m2": 3.9, "asymmetry": 0.04, "isotope": "105Pd", "quadrupole_coupling_size_MHz": 62.3, "highest_NQR_line_MHz": 18.7}}}, "ground_state": {"method": "r²SCAN", "program": "our DFT code", "energy_above_hull_meV_per_atom": 77, "magnetic_order": "none"}, "notes_on_the_results": {"notes": ["By Löwdin's projections, Ni1's d orbitals hold 8.88 electrons, and dxy + dx²−y² − (dxz + dyz)/2 − dz² is −0.12, with z along the axis of Vzz; Ni2's d orbitals hold 8.84 electrons, and dxy + dx²−y² − (dxz + dyz)/2 − dz² is −0.06, with z along the axis of Vzz. These counts move charge from anions to cations, so they compare only between sites with like neighbours, and to about 0.03 electron. A positive imbalance makes Vzz more positive, but uneven p orbitals, which aren't counted, often outweigh it.", "The gradient at Pd1 and Pd2 is what is left of large parts that cancel. In our repeats of gradients over 0.3 × 10²¹ V/m² that passed our other checks, our DFT code's and VASP's sizes differed by over a quarter at 3 of 36 sites of Pd and 12 of 55 of Pt.", "The gradient at Ni1 and Ni2 is less sure than the known error says. In our repeats of gradients over 0.3 × 10²¹ V/m² that passed our other checks, our DFT code's and VASP's sizes differed by over a quarter at 17 of 48 sites of Ni and 12 of 44 of Ir, against 4% of all others.", "At Ta, Pd1 and Pd2, a coarser mesh of k-points may change the gradient by up to a quarter, or by 0.04 × 10²¹ V/m² where it is small.", "Where the asymmetry is near 1, Vzz's sign and axis say little."]}, "run_times": {"this_property": ["Our DFT code, r²SCAN single point with electric field gradients, 2 runs (9 atoms): 51 s (1,512 k-points) and 83 s (3,375 k-points) on 16 vCPUs (Intel Xeon).", "Our DFT code, r²SCAN single point (9 atoms, 675 k-points): 31 s on 16 vCPUs (Intel Xeon).", "Together these used 44 vCPU-minutes."]}}